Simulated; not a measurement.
{"formula": "Zr4AlAs", "space_group": "P4/mcc", "property": "relaxed structure and formation energy", "method": {"name": "r²SCAN", "program": "dft", "known_error": "On alloys and other crystals with few anions or none in our tests, it missed measured formation enthalpies by 0.05 eV per atom and volumes by 1.5% on average. Its competing phases and elements may have used any of our builds. Put on one zero, their energies agreed within 0.13 meV per atom in nine of ten, but about one magnetic run in fifty ended in another state."}, "notes": ["A learned potential took the relaxation's first steps, and DFT finished it. No distortion of lower symmetry was looked for, except any that an order of spins or orbitals brings, so the crystal may be unstable against one.", "The hull is built from a list of measured and predicted phases of these elements, in the same method. Most of those were relaxed by a learned potential and then loosely by DFT, which in a few left the potential's cell as it was.", "In our tests the cohesive energies of 22 transition metals missed by 0.4 eV per atom on average, and a compound carries its elements' errors in proportion.", "The states at the Fermi level are averaged over about 0.1 eV.", "The formation energy is relative to ω-Zr (lower in r²SCAN than its usual form), fcc Al and black As (not its usual form)."], "structure": {"cell": {"a": 6.664, "c": 5.493}, "sites": [["Zr", "8m", 0.158, 0.3496, 0], ["Al", "2a", 0, 0, 0.25], ["As", "2c", 0.5, 0.5, 0.25]], "relaxed_in": "r²SCAN", "before_relaxation": {"source": "a calculated one from the Alexandria database", "space_group": "P4/mcc", "cell": {"a": 6.696, "c": 5.474}, "sites": [["Zr", "8m", 0.1575, 0.3487, 0], ["Al", "2a", 0, 0, 0.25], ["As", "2c", 0.5, 0.5, 0.25]]}}, "values": {"formation_energy_eV_per_atom": -0.711, "energy_above_hull_meV_per_atom": 50, "cohesive_energy_eV_per_atom": 5.58, "band_gap_eV": 0.0, "states_at_fermi_level_per_eV_per_atom": 0.53, "unenhanced_sommerfeld_coefficient_mJ_per_K2_per_mol_of_atoms": 1.25, "density_g_per_cm3": 6.36, "volume_Å3_per_atom": 20.33, "magnetic_order": "none", "dimensions_of_bonding": 3, "is_polar": false, "nearest_neighbours_Å": {"Al–Al": 2.75, "As–As": 2.75, "Zr–As": 2.84}, "neighbours": {"Zr": "2 As at 2.84 Å, 2 Al at 2.90 Å and 11 Zr (1 at 2.91 and 10 at 3.29 to 3.62 Å)", "Al": "2 Al at 2.75 Å and 8 Zr at 2.90 Å", "As": "2 As at 2.75 Å and 8 Zr at 2.84 Å"}, "lowest_mixture_of_other_formulas": [{"formula": "Zr3As", "space_group": "P4_2/n", "share_of_atoms": 0.489, "formation_energy_eV_per_atom": -0.834, "structure_is_from": "the Materials Project"}, {"formula": "Zr4Al3", "space_group": "P6/mmm", "share_of_atoms": 0.389, "formation_energy_eV_per_atom": -0.512, "structure_is_from": "the Materials Project"}, {"formula": "Zr7As4", "space_group": "C2/m", "share_of_atoms": 0.122, "formation_energy_eV_per_atom": -1.126, "structure_is_from": "the Materials Project"}], "energy_above_that_mixture_meV_per_atom": 33}, "notes_on_the_results": {"notes": ["The crystal lies 50 meV per atom above another structure of this formula, one from our own calculations in space group I422. That structure has a formation energy of −0.761 eV per atom and 20.2 Å³ per atom, and is listed with 6 atoms in its primitive cell. On its own mesh of k-points, that structure's gap is zero in r²SCAN.", "No lower state came from starting with parallel spins."]}, "run_times": {"relaxation_and_ground_state": ["The learned potential PET-MAD, first guess at the structure, which DFT may not use (12 atoms): 13 s on 4 vCPUs (AMD EPYC).", "r²SCAN single point, 5 runs (12 atoms): from 10 s (36 k-points, spin-polarised) to 23 s (360 k-points) on 4 vCPUs (AMD EPYC), summing to 81 s.", "r²SCAN relaxation (12 atoms, 160 k-points, 5 steps): 11 s on 16 vCPUs (AMD EPYC).", "r²SCAN single point with band energies (12 atoms, 180 k-points, bands at 108 k-points): 11 s on 16 vCPUs (AMD EPYC).", "Together these used 12 vCPU-minutes."]}}